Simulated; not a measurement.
{"material": "amorphous SiO₂/largely crystalline HfO₂ with an oxide layer of 50% Sr and 50% Y", "family": "dipole layers between amorphous silica and largely crystalline hafnia", "design": {"dopant": "Sr", "codopant": "Y", "share": 50}, "added_cations_1e14_per_cm2": {"Sr": 3.63, "Y": 3.63}, "method": "Learned potentials made this structure. NEP89 quenched the two films, and PET-MAD relaxed them, and then, with every mass set to 25 u, melted the middle of the stack at 5000 K, held it at 3200 K for 4.5 ps, cooled it to 1400 K in 9 ps and then to 100 K, and relaxed it. r²SCAN at 500 eV (PAW, Γ point, dipole correction) then relaxed it for up to 12 steps, towards 0.12 eV/Å. Atoms tagged 0 stayed where the potentials put them, and those tagged 2 moved as one body. The undoped stacks' and crystalline oxides' values were calculated beforehand in the DFT code, with the same PAW files. A threshold shift is the vacuum step of a blank, which is the same stack with a layer of HfO₂, less this stack's.", "check_against_measurements": "This method missed its check: for six elements, differences between mean shifts were 0.32 V off, where 0.25 was allowed and predicting no change gives 0.44. That supports a large change's direction, and not its size. The other quantities are unchecked. Measured with Sr alone, in other stacks: the most negative of five caps of unknown dose (Kirsch et al., Applied Physics Letters, 2008), whose shifts were 0.25 to 0.6 V in size (Sivasubramani et al., VLSI Symposium 2007). Measured with Y alone, in other stacks: −0.14 V for 0.1 nm of its oxide, and −0.22 V for 0.7 nm (Zheng et al., IEEE Transactions on Electron Devices, 2022).", "limits": "There is no silicon channel, gate metal or fixed charge, and the layer was put at the interface by hand. The potentials have no explicit long-range electrostatics. PET-MAD's energies favour large dipoles more than r²SCAN's do, so it probably exaggerates differences between layers. The slab's free faces can set its gap. The melt's height is fixed by an assumed volume for each oxide, which the added thickness mostly repeats.", "note": "This is one small glass. Its step scatters from glass to glass by 0.6 to 1.2 V, depending on the layer, so only the mean of many is a prediction. A state's shares are as the DFT code divides it among the atoms, and another division would give other shares.", "zero_of_the_shifts": "The blank only adds HfO₂ to HfO₂, which should shift nothing, yet its vacuum step lies 0.26 ± 0.05 V from that of the stack with no layer, for an unknown cause. So the zero of these shifts is unsure by about that much, and those from the blank were mostly more negative than the measured ones.", "threshold_shift_of_all_cells_V": {"mean": -0.611, "standard_error": 0.078, "cells": 128, "mean_from_the_stack_with_no_layer": -0.346}, "r2SCAN": {"vacuum_step_hafnia_less_silica_eV": -1.202, "slab_gap_eV": 4.235, "highest_filled_state_shares": {"O": 0.95, "Si": 0.03, "Hf": 0.01, "Y": 0.01, "Sr": 0.01}, "lowest_empty_state_shares": {"O": 0.52, "Si": 0.02, "Hf": 0.22, "Y": 0.16, "Sr": 0.09}, "threshold_shift_V": -0.726, "largest_force_left_eV_per_angstrom": 0.081, "dopants": {"Sr": {"effective_coordination_number": 5.19, "oxygen_bond_angstrom": 2.562, "share_of_its_oxygens_on_Si": 0.71, "share_of_its_oxygens_on_Hf": 0.38}, "Y": {"effective_coordination_number": 5.23, "oxygen_bond_angstrom": 2.245, "share_of_its_oxygens_on_Si": 0.5, "share_of_its_oxygens_on_Hf": 0.55}}, "Si_O_Si_bridges": 41, "oxygens_on_one_Si": 14, "O_O_bonds": 0}, "structure_from_the_learned_potentials": {"cell_angstrom": [10.5, 10.5, 29.0], "elements": "O O O O Si O O Si Si Si O O Si O O O O Si Si O O O O O Si Si O Si O O O O O Si Si Si O Si Si Si Si O O O O O O Si O O O O O O O O O O Si Si Si O O Si O O Si O O O Si O O O O O Hf O O Hf O O O O Hf O O O O O O O Hf O Hf O Hf O O Hf O O Hf Hf Hf Hf O Hf Hf O O Hf O O Hf O O O O O O Hf Hf O Hf O O O O O Hf Hf Hf O O Hf O Hf O O Hf O O O Y Y Sr Sr Sr O O O Y O Y Sr O O O O O O", "tags": "101101000001100010010001011001010111111110001101100101011110111010010001211112222122122111112211122211121112211212122121211121121212222212211222111111111111111111", "positions_angstrom": [[0.42, 5.11, 10.369], [8.428, 9.501, 7.338], [1.304, 2.701, 9.445], [10.188, 5.554, 16.067], [6.46, 1.243, 5.862], [7.672, 7.334, 12.129], [7.334, 5.438, 5.579], [0.918, 10.482, 6.376], [5.293, 10.36, 8.107], [8.407, 6.592, 6.037], [3.147, 2.494, 5.945], [10.051, 4.194, 13.803], [6.663, 8.107, 11.122], [2.041, 4.934, 5.915], [6.105, 4.55, 7.829], [6.341, 0.931, 7.454], [5.367, 0.085, 9.718], [0.314, 2.493, 8.189], [7.405, 8.448, 8.034], [2.539, 6.674, 10.391], [0.814, 1.424, 7.099], [8.409, 8.034, 5.207], [5.873, 8.886, 7.645], [4.773, 5.48, 9.772], [0.693, 5.272, 6.783], [6.347, 0.45, 10.959], [5.893, 1.498, 12.139], [3.574, 0.929, 5.99], [9.287, 2.164, 8.582], [4.936, 2.957, 9.938], [3.861, 0.274, 7.466], [3.133, 1.043, 11.739], [2.281, 0.068, 5.478], [0.744, 9.373, 9.22], [1.275, 9.193, 13.46], [9.198, 4.883, 14.961], [3.801, 0.629, 16.358], [1.12, 6.435, 9.609], [9.258, 1.334, 9.981], [7.414, 7.324, 13.779], [2.323, 10.215, 11.537], [7.872, 6.982, 7.529], [10.147, 10.115, 5.428], [5.003, 0.852, 5.192], [6.476, 9.586, 11.821], [0.321, 7.866, 9.724], [0.218, 3.897, 7.448], [6.598, 2.251, 13.444], [2.144, 9.734, 9.988], [9.927, 5.966, 6.012], [1.153, 6.205, 8.011], [5.118, 7.57, 11.064], [7.592, 0.254, 5.202], [2.81, 9.088, 12.708], [3.555, 4.084, 7.956], [7.79, 0.962, 10.459], [3.839, 5.491, 12.321], [5.922, 1.613, 14.836], [0.701, 3.494, 10.739], [6.264, 4.364, 6.197], [4.074, 6.324, 10.925], [10.143, 10.496, 9.697], [0.63, 7.807, 13.79], [4.898, 4.13, 8.869], [9.907, 2.445, 11.069], [6.743, 2.852, 5.747], [3.355, 4.049, 6.33], [1.692, 3.476, 11.974], [0.94, 9.397, 7.58], [4.732, 4.597, 5.642], [8.635, 9.6, 5.729], [7.379, 8.349, 9.671], [4.516, 9.542, 21.993], [8.448, 0.78, 20.165], [6.03, 1.835, 17.418], [8.405, 4.259, 20.134], [7.136, 2.514, 19.675], [7.285, 0.796, 23.752], [1.987, 9.54, 21.786], [0.745, 2.542, 23.375], [7.285, 7.798, 23.764], [7.904, 7.816, 20.152], [7.285, 4.291, 23.758], [4.842, 4.296, 23.801], [9.688, 0.712, 18.432], [4.841, 7.79, 23.804], [4.52, 2.544, 21.988], [5.434, 6.452, 18.708], [1.288, 10.277, 14.651], [8.33, 6.057, 18.05], [3.176, 4.294, 20.138], [6.034, 3.741, 13.245], [5.99, 2.543, 23.381], [9.763, 9.542, 21.995], [4.352, 4.632, 18.43], [5.951, 4.101, 19.497], [4.488, 0.632, 18.471], [4.843, 0.795, 23.804], [7.236, 6.051, 21.803], [5.988, 9.542, 23.384], [0.65, 0.734, 19.944], [2.876, 6.058, 18.09], [4.419, 2.499, 15.98], [0.74, 6.043, 23.377], [1.859, 2.494, 19.551], [1.521, 9.326, 19.699], [3.084, 7.806, 20.116], [3.402, 7.793, 22.272], [5.984, 6.044, 23.384], [0.817, 2.045, 17.814], [5.458, 9.293, 18.511], [8.649, 7.794, 22.286], [0.35, 9.605, 17.911], [7.235, 9.544, 21.799], [7.216, 5.955, 19.619], [4.519, 6.045, 21.984], [10.097, 4.296, 23.806], [8.102, 1.911, 13.852], [2.038, 7.796, 23.75], [5.917, 0.899, 19.895], [9.765, 6.046, 21.991], [1.728, 6.061, 19.761], [7.121, 9.629, 19.658], [3.237, 0.95, 20.059], [3.405, 4.294, 22.269], [9.46, 0.926, 16.217], [5.804, 7.102, 13.847], [1.992, 2.545, 21.786], [2.894, 9.609, 18.19], [2.038, 4.29, 23.744], [4.073, 7.827, 17.996], [3.407, 0.793, 22.27], [8.653, 4.295, 22.284], [10.098, 0.794, 23.804], [9.768, 2.546, 21.992], [0.743, 9.54, 23.376], [0.514, 7.594, 19.649], [8.655, 0.794, 22.281], [2.038, 0.791, 23.74], [4.143, 7.766, 16.099], [7.781, 1.892, 16.11], [1.989, 6.049, 21.791], [10.096, 7.791, 23.808], [7.24, 2.549, 21.797], [1.64, 0.285, 16.631], [4.951, 5.269, 14.388], [1.343, 5.643, 13.24], [9.181, 7.996, 16.6], [10.48, 1.815, 13.524], [8.118, 5.984, 14.414], [8.183, 9.856, 18.037], [4.965, 4.42, 16.485], [3.958, 3.005, 11.927], [3.496, 2.686, 18.029], [9.614, 4.359, 17.894], [5.033, 9.316, 14.508], [0.742, 4.326, 19.364], [0.765, 10.192, 12.19], [8.464, 2.429, 18.121], [8.335, 3.783, 15.871], [3.569, 3.323, 14.385], [7.736, 8.603, 14.671]]}, "structure_after_r2SCAN": {"cell_angstrom": [10.5, 10.5, 29.0], "elements": "O O O O Si O O Si Si Si O O Si O O O O Si Si O O O O O Si Si O Si O O O O O Si Si Si O Si Si Si Si O O O O O O Si O O O O O O O O O O Si Si Si O O Si O O Si O O O Si O O O O O Hf O O Hf O O O O Hf O O O O O O O Hf O Hf O Hf O O Hf O O Hf Hf Hf Hf O Hf Hf O O Hf O O Hf O O O O O O Hf Hf O Hf O O O O O Hf Hf Hf O O Hf O Hf O O Hf O O O Y Y Sr Sr Sr O O O Y O Y Sr O O O O O O", "tags": "101101000001100010010001011001010111111110001101100101011110111010010001211112222122122111112211122211121112211212122121211121121212222212211222111111111111111111", "positions_angstrom": [[0.423, 5.12, 10.362], [8.428, 9.501, 7.338], [1.303, 2.706, 9.444], [10.218, 5.537, 15.912], [6.46, 1.243, 5.862], [7.716, 7.365, 12.045], [7.334, 5.438, 5.579], [0.918, 10.482, 6.376], [5.293, 10.36, 8.107], [8.407, 6.592, 6.037], [3.147, 2.494, 5.945], [10.03, 4.217, 13.64], [6.664, 8.135, 11.09], [2.041, 4.934, 5.915], [6.105, 4.55, 7.829], [6.341, 0.931, 7.454], [5.346, 0.083, 9.71], [0.314, 2.493, 8.189], [7.405, 8.448, 8.034], [2.542, 6.694, 10.359], [0.814, 1.424, 7.099], [8.409, 8.034, 5.207], [5.873, 8.886, 7.645], [4.767, 5.476, 9.765], [0.693, 5.272, 6.783], [6.337, 0.458, 10.929], [5.878, 1.533, 12.068], [3.574, 0.929, 5.99], [9.287, 2.164, 8.582], [4.94, 2.946, 9.918], [3.861, 0.274, 7.466], [3.159, 1.005, 11.76], [2.281, 0.068, 5.478], [0.738, 9.377, 9.209], [1.231, 9.157, 13.354], [9.197, 4.897, 14.814], [3.814, 0.64, 16.164], [1.115, 6.446, 9.602], [9.254, 1.324, 9.968], [7.461, 7.382, 13.686], [2.324, 10.203, 11.487], [7.872, 6.982, 7.529], [10.147, 10.115, 5.428], [5.003, 0.852, 5.192], [6.449, 9.602, 11.811], [0.321, 7.875, 9.725], [0.218, 3.897, 7.448], [6.61, 2.311, 13.328], [2.156, 9.758, 9.933], [9.927, 5.966, 6.012], [1.153, 6.205, 8.011], [5.122, 7.599, 10.998], [7.592, 0.254, 5.202], [2.762, 9.016, 12.61], [3.555, 4.084, 7.956], [7.785, 0.944, 10.43], [3.838, 5.542, 12.29], [5.937, 1.649, 14.706], [0.683, 3.505, 10.727], [6.264, 4.364, 6.197], [4.073, 6.355, 10.888], [10.132, 10.488, 9.677], [0.542, 7.798, 13.704], [4.898, 4.13, 8.869], [9.9, 2.445, 11.051], [6.743, 2.852, 5.747], [3.355, 4.049, 6.33], [1.69, 3.469, 11.95], [0.94, 9.397, 7.58], [4.732, 4.597, 5.642], [8.635, 9.6, 5.729], [7.397, 8.396, 9.658], [4.43, 9.55, 21.762], [8.393, 0.792, 19.938], [6.028, 1.864, 17.285], [8.34, 4.262, 19.894], [7.063, 2.515, 19.434], [7.198, 0.804, 23.522], [1.901, 9.549, 21.556], [0.658, 2.551, 23.144], [7.198, 7.807, 23.534], [7.859, 7.827, 19.915], [7.198, 4.3, 23.528], [4.755, 4.305, 23.571], [9.664, 0.739, 18.236], [4.755, 7.799, 23.573], [4.434, 2.553, 21.757], [5.372, 6.468, 18.515], [1.294, 10.244, 14.533], [8.259, 6.069, 17.822], [3.113, 4.309, 19.918], [6.046, 3.797, 13.158], [5.903, 2.551, 23.151], [9.677, 9.55, 21.765], [4.303, 4.66, 18.24], [5.892, 4.112, 19.298], [4.458, 0.629, 18.29], [4.756, 0.803, 23.573], [7.15, 6.06, 21.573], [5.902, 9.55, 23.154], [0.601, 0.752, 19.745], [2.826, 6.072, 17.867], [4.433, 2.527, 15.831], [0.653, 6.051, 23.147], [1.818, 2.528, 19.353], [1.48, 9.341, 19.474], [3.02, 7.818, 19.887], [3.315, 7.801, 22.042], [5.898, 6.052, 23.154], [0.784, 2.097, 17.63], [5.43, 9.295, 18.274], [8.562, 7.803, 22.055], [0.335, 9.647, 17.7], [7.148, 9.552, 21.569], [7.159, 5.964, 19.392], [4.432, 6.053, 21.754], [10.011, 4.305, 23.575], [8.108, 1.936, 13.713], [1.952, 7.804, 23.52], [5.864, 0.883, 19.709], [9.678, 6.055, 21.761], [1.666, 6.082, 19.535], [7.091, 9.634, 19.414], [3.171, 0.944, 19.839], [3.318, 4.302, 22.039], [9.508, 0.978, 16.008], [5.85, 7.186, 13.739], [1.905, 2.554, 21.556], [2.87, 9.616, 17.972], [1.952, 4.298, 23.513], [4.027, 7.832, 17.774], [3.32, 0.801, 22.039], [8.566, 4.303, 22.054], [10.012, 0.803, 23.574], [9.681, 2.555, 21.761], [0.657, 9.549, 23.146], [0.46, 7.612, 19.383], [8.569, 0.802, 22.051], [1.952, 0.799, 23.51], [4.114, 7.713, 15.881], [7.797, 1.887, 15.939], [1.902, 6.058, 21.56], [10.009, 7.799, 23.578], [7.154, 2.557, 21.567], [1.64, 0.359, 16.463], [4.981, 5.37, 14.296], [1.378, 5.642, 13.23], [9.256, 7.993, 16.431], [10.476, 1.802, 13.468], [8.118, 6.022, 14.326], [8.149, 9.904, 17.792], [4.982, 4.436, 16.333], [3.93, 3.009, 11.894], [3.462, 2.694, 17.829], [9.564, 4.372, 17.725], [5.003, 9.366, 14.35], [0.682, 4.344, 19.196], [0.753, 10.188, 12.105], [8.445, 2.438, 17.917], [8.328, 3.796, 15.706], [3.568, 3.352, 14.258], [7.81, 8.663, 14.557]]}, "run_times": ["melt and quench of 2 cells with the learned potential PET-MAD, 64 runs (162 atoms): 1,998 to 7,492 s each on 4 vCPUs (AMD EPYC, Intel Xeon).", "r²SCAN relaxation, 128 runs (162 atoms): 122 to 1,138 s each on 16 vCPUs (AMD EPYC, Intel Xeon).", "HSE06 single point, 4 runs (162 atoms): 464 to 1,174 s each on 16 vCPUs (AMD EPYC, Intel Xeon)."]}